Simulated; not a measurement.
{"formula": "BeGeP2", "space_group": "I-42d", "property": "point defect", "of": {"defect": "Ge vacancy"}, "method": {"name": "HSE06 supercell at one k-point, with the atoms held where r²SCAN left them after a search in PBEsol, and corrected for its size", "program": "VASP 6.6.1, with our DFT code for the band gap and the permittivities, our DFT code for the step to the valence-band top, and pydefect 0.10.1 for the correction", "known_error": "This sort of defect wasn't checked systematically, but donors' levels deeper than 0.1 eV were 0.3 eV from measured ones on average, and anion vacancies' 0.5 eV. Any check of this hybrid's levels against measurement, here or in the notes, used r²SCAN's step from the supercell's highest filled level to the valence-band top. None was repeated with the hybrid's own step, which is used here. That step is calculated in our DFT code, and is taken to be the same in VASP."}, "notes": ["Charges from +2 to −4 were calculated, in a supercell of 48 atoms whose images lie 9.7 Å apart. There, at one mean-value k-point, away from Γ, VASP relaxed 43 defect structures with PBEsol, and then, with r²SCAN, the best at each charge that the defect held. A relaxation stops, often at its first step in the second functional, once it is predicted to gain under 4 meV more in the first or 8 meV in the second, and that gain is counted. One that runs out of steps may have up to 50 meV left. The size correction (after Kumagai and Oba) uses a static permittivity of 10.6 to 10.9 by axis.", "The remaining notes are on the crystal's structure and ground state.", "The gap in r²SCAN is typically 20 to 30% too narrow, by our tests."], "caution": "Some of these results are doubtful; see the notes after them.", "structure": {"cell": {"a": 5.185, "c": 10.399}, "sites": [["Be", "4a", 0, 0, 0], ["Ge", "4b", 0, 0, 0.5], ["P", "8d", 0.2245, 0.25, 0.125]], "relaxed_in": "r²SCAN", "starting_structure": "a calculated one from the Materials Project"}, "values": {"host_band_gap_eV": 1.62, "stable_charges": [2, 1, 0], "further_charges_may_be_stable": true, "transition_levels": [{"charges": "+2/+1", "above_valence_band_eV": 0.08, "below_conduction_band_eV": 1.54}, {"charges": "+1/0", "above_valence_band_eV": 0.38, "below_conduction_band_eV": 1.24}]}, "ground_state": {"method": "r²SCAN", "program": "our DFT code", "energy_above_hull_meV_per_atom": 0, "magnetic_order": "none"}, "notes_on_the_results": {"notes": ["VASP then ran HSE06 on three of the defect's structures and on the perfect cell, with the atoms held. Those are the states that were stable in r²SCAN or might become so, and the hybrid hasn't tested any other charge. The valence-band top is the perfect cell's highest level, moved by HSE06's own step from its k-point to the true top, and the gap of 1.6 eV is HSE06's by our DFT code. The step from the perfect cell's highest filled level to the valence-band top is 0.63 eV, by two HSE06 runs in our DFT code on r²SCAN's structures: the perfect supercell at its one k-point, and the crystal's own cell on a k-mesh. Having only one k-point shifts that level, usually downwards through the exact exchange, and counting the step from it cancels that error.", "As the Fermi level rises through the gap, the defect's charge goes from +2 to +1, then 0. (+2/+1) lies 0.08 eV above the valence-band top and 1.54 eV below the conduction-band bottom. (+1/0) lies 0.38 eV above the valence-band top and 1.24 eV below the conduction-band bottom. No negative state was found to be stable in the gap.", "Counting from the valence-band top, the study from r²SCAN's energies, in the same gap, has (+2/+1) at 0.05 eV; (+1/0) at 0.40 eV.", "At a charge of 0, one P atom nearby moves 2.3 Å, into the empty site, and then has 3 P at 2.23 Å. At a charge of +1, with one unpaired electron and 49% of the atoms' spin on one Ge, one P atom nearby moves 2.3 Å, into the empty site, and then has 3 P at 2.23 Å. At a charge of +2, one P atom nearby moves 2.2 Å, into the empty site, and then has 3 P at 2.23 Å.", "At a charge of −2 or above, the vacancy's holes can bond the anions around it in many ways. So further starting structures brought those anions together, or moved one towards the empty site. The most promising new structures, if any, were also relaxed in r²SCAN, and count where it finds them clearly lower. A still lower one isn't ruled out. That near the valence-band top, and at so high a charge, (+2/+1) may not lie in the gap at all, given the error of the correction for the cell's size.", "At a charge of 0, +1 and +2 it has in effect become P on Ge's site beside a vacancy of P. No barrier to that change was calculated, so a plain vacancy may persist, with other levels. Only the nearest neighbours are listed, so longer bonds may be left out.", "The study in r²SCAN has these doubts, which the hybrid hasn't tested. With the Fermi level at the conduction-band bottom, Be on Ge's site and a distant vacancy of Be together cost 1.3 eV less, so there this vacancy may turn into such a pair."]}, "run_times": {"this_property": ["Our DFT code, r²SCAN single point (8 atoms, 75 k-points): 6 s on 4 vCPUs (AMD EPYC).", "Our DFT code, HSE06 single point with band energies (8 atoms, 147 k-points, bands at 1 k-point): 7.2 min on 16 vCPUs (AMD EPYC).", "Our DFT code, r²SCAN single point with band energies (8 atoms, 147 k-points, bands at 4 k-points): 7 s on 4 vCPUs (AMD EPYC).", "Our DFT code, r²SCAN DFPT Γ-point phonons, permittivity and Born charges with their ground state (8 atoms, 147 k-points, further k-points of its own for the field's response): 70 s on 4 vCPUs (Intel Xeon Platinum 8488C).", "pydefect, finite-size charge corrections, 40 runs: 2 to 4 s each on 4 vCPUs (AMD EPYC), summing to 97 s.", "Our DFT code, HSE06 single point of the perfect supercell for the step to the valence-band top (48 atoms, 1 k-point): 12 s on 16 vCPUs (Intel Xeon).", "Our DFT code, HSE06 single point with band edges for the step to the valence-band top (8 atoms, 180 k-points): 16 s on 16 vCPUs (Intel Xeon).", "Its runs, timed or not, include those on the perfect crystal, and the semilocal search for the defect's structures."]}}